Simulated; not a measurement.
{"formula": "TaV14W", "space_group": "Cmmm", "property": "electric field gradients and quadrupole couplings", "method": {"name": "r²SCAN", "program": "dft", "known_error": "In our tests on 74 crystals, none a known magnet or with a U, 83 quadrupole couplings lay typically 10% from the measured ones, but small ones can be far off, and in four salts with nearly degenerate d orbitals Fe's Mössbauer splittings were mostly 1.6 to 3 times too large."}, "notes": ["The gradients are for atoms at rest. Vzz is the tensor's principal value of largest size. A coupling is the size of eQVzz/h, for the isotope's tabulated quadrupole moment Q (Stone, IAEA, INDC(NDS)-0833, 2021). A site's number counts its element's sites in the structure's order.", "Spin–orbit coupling is left out, which can move the gradients at and beside Ta and W. In our tests it moved some heavy elements' by next to nothing, and Bi's in Bi₂Se₃ by over half.", "We haven't compared a gradient at W with measurement, so the known error doesn't cover it.", "The remaining notes are on the crystal's structure and ground state.", "r²SCAN can give a metal moments that are too large, or that the real one lacks, and can choose the wrong order."], "caution": "Some of these results are doubtful; see the notes after them.", "structure": {"cell": {"a": 6.065, "b": 8.571, "c": 8.532}, "sites": [["Ta", "2a", 0, 0, 0], ["V", "2c", 0.5, 0, 0.5], ["V", "2d", 0, 0, 0.5], ["V", "4e", 0.25, 0.25, 0], ["V", "4f", 0.25, 0.25, 0.5], ["V", "8n", 0, 0.2489, 0.257], ["V", "8o", 0.2537, 0, 0.2603], ["W", "2b", 0.5, 0, 0]], "relaxed_in": "r²SCAN", "starting_structure": "a calculated one from the Alexandria database"}, "values": {"sites": {"Ta": {"Vzz_1e21_V_per_m2": 6.7, "asymmetry": 0.01, "isotope": "181Ta", "quadrupole_coupling_size_MHz": 513, "highest_NQR_line_MHz": 110}, "V1": {"Vzz_1e21_V_per_m2": 1.16, "asymmetry": 0.41, "Vzz_axis": "along c", "isotope": "51V", "quadrupole_coupling_size_MHz": 1.46, "highest_NQR_line_MHz": 0.307}, "V2": {"Vzz_1e21_V_per_m2": 1.17, "asymmetry": 0.45, "Vzz_axis": "along c", "isotope": "51V", "quadrupole_coupling_size_MHz": 1.47, "highest_NQR_line_MHz": 0.308}, "V3": {"Vzz_1e21_V_per_m2": -1.52, "asymmetry": 0.25, "Vzz_axis": "towards a neighbouring W", "isotope": "51V", "quadrupole_coupling_size_MHz": 1.91, "highest_NQR_line_MHz": 0.406}, "V4": {"Vzz_1e21_V_per_m2": 1.36, "asymmetry": 0.95, "Vzz_axis": "along c", "isotope": "51V", "quadrupole_coupling_size_MHz": 1.7, "highest_NQR_line_MHz": 0.33}, "V5": {"Vzz_1e21_V_per_m2": 0.52, "asymmetry": 0.2, "Vzz_axis": "at 55° to its shortest bond (to V)", "isotope": "51V", "quadrupole_coupling_size_MHz": 0.659, "highest_NQR_line_MHz": 0.141}, "V6": {"Vzz_1e21_V_per_m2": -0.91, "asymmetry": 0.5, "Vzz_axis": "along its bonds to V and W", "isotope": "51V", "quadrupole_coupling_size_MHz": 1.14, "highest_NQR_line_MHz": 0.238}, "W": {"Vzz_1e21_V_per_m2": 5.05, "asymmetry": 0.32}}}, "ground_state": {"method": "r²SCAN", "program": "dft", "energy_above_hull_meV_per_atom": 49, "magnetic_order": "antiferromagnetic"}, "notes_on_the_results": {"notes": ["At V2, a coarser mesh of k-points changes the gradient by 6%.", "At V3, a coarser mesh of k-points changes the gradient by 5%.", "At V4, a coarser mesh of k-points changes the gradient by 5%.", "At V5, a coarser mesh of k-points changes the gradient by 6%.", "At V6, a coarser mesh of k-points changes the gradient by 7%.", "By Löwdin's projections, V2's d orbitals hold 4.03 electrons, and dxy + dx²−y² − (dxz + dyz)/2 − dz² is −0.03, with z along the axis of Vzz; V3's d orbitals hold 4.02 electrons, and dxy + dx²−y² − (dxz + dyz)/2 − dz² is −0.04, with z along the axis of Vzz; V4's d orbitals hold 4.02 electrons, and dxy + dx²−y² − (dxz + dyz)/2 − dz² is −0.02, with z along the axis of Vzz. These counts move charge from anions to cations, so they compare only between sites with like neighbours, and to about 0.03 electron. A positive imbalance makes Vzz more positive, but uneven p orbitals, which aren't counted, often outweigh it.", "At Ta and W, a coarser mesh of k-points may change the gradient by up to a quarter, or by 0.04 × 10²¹ V/m² where it is small.", "The gradients are those of the magnetic state, whose order, uneven filling of the orbitals or slight distortion can give a site a gradient or an asymmetry that the structure's symmetry forbids. Where it makes a site's atoms differ, the largest is given. Vzz runs from +1.31 to +1.36 at V4. An NQR line leaves out the hyperfine field of that order, which would split it.", "Where the asymmetry is near 1, Vzz's sign and axis say little.", "The remaining notes are on the crystal's structure and ground state.", "In its magnetic order, a distortion strains the crystal by up to 0.5%, which is averaged out in the structure that is given."]}, "run_times": {"this_property": ["r²SCAN single point with electric field gradients, 2 runs (16 atoms, spin-polarised): 2.9 min (384 k-points) and 13 min (864 k-points) on 16 vCPUs.", "r²SCAN single point (16 atoms, 968 k-points, spin-polarised): 23 min on 16 vCPUs (Intel Xeon).", "Together these used 10 vCPU-hours."]}}